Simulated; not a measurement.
{"formula": "Pb5CuBr12", "space_group": "C2/m", "property": "magnetic ground state among collinear orders", "method": {"name": "r²SCAN+U+rVV10 (U = 3 eV on Cu)", "program": "dft", "known_error": "It can choose the wrong order, or give one to a crystal that really has none, and on three antiferromagnets of divalent Cu in our tests, r²SCAN with a U made the strongest coupling 1.3 to 1.9 times the measured one. Its competing phases and elements may have used any of our builds. Put on one zero, their energies agreed within 0.13 meV per atom in nine of ten, but about one magnetic run in fifty ended in another state."}, "notes": ["The moments are spins alone, and a site's is that within a sphere whose radius is about 0.4 of its atom's shortest bond.", "A label such as Br3 counts that element's sites, in the structure's order.", "The values with spin–orbit coupling rest on a further run, with no atom moved and the spins started along c. All the others leave it out.", "In our tests on five chlorides and bromides, the gap in r²SCAN with a U was up to 1.5 eV too narrow.", "Where Cu is beyond divalent, the gap and the moments can be false: r²SCAN with a U gave both to LaCuO₃, whose films are paramagnetic metals (Wang et al., arXiv:2504.07369, 2025)."], "caution": "Some of these results are doubtful; see the notes after them.", "values": {"magnetic_order": "ferromagnetic", "kind_of_order_is_decided_in_this_method": false, "net_moment_μB_per_formula_unit": 1.0, "magnetisation_T": 0.019, "site_moments_μB": {"Cu": 0.5, "Br3": 0.09}, "with_spin_orbit": {"sizes_of_spin_moments_μB": {"Cu": 0.49}, "net_spin_moment_μB_per_formula_unit": 0.99}, "without_it_on_the_same_k_points": {"sizes_of_spin_moments_μB": {"Cu": 0.5}, "net_spin_moment_μB_per_formula_unit": 1.0}, "list_of_orders": [{"order": "spins opposed in none of the Cu–Cu pairs at 7.46 Å and all at 12.81 Å", "energy_meV_per_magnetic_atom": -0.1}, {"order": "spins opposed in half of the Cu–Cu pairs at 7.46 Å and all at 12.81 Å", "energy_meV_per_magnetic_atom": -0.1}, {"order": "parallel spins", "energy_meV_per_magnetic_atom": 0}, {"order": "spins opposed in half of the Cu–Cu pairs at 7.46 Å and none at 12.81 Å", "energy_meV_per_magnetic_atom": 0.0}, {"order": "spins opposed in all of the Cu–Cu pairs at 7.46 Å and all at 12.81 Å", "energy_meV_per_magnetic_atom": 0.0}]}, "structure": {"cell": {"a": 7.493, "b": 12.892, "c": 12.81, "beta": 103.39}, "sites": [["Pb", "2a", 0, 0, 0], ["Pb", "4g", 0, 0.3328, 0], ["Pb", "4h", 0, 0.1599, 0.5], ["Cu", "2d", 0, 0.5, 0.5], ["Br", "4i", 0.2167, 0, 0.6347], ["Br", "4i", 0.3856, 0, 0.1352], ["Br", "8j", 0.1846, 0.3646, 0.6147], ["Br", "8j", 0.1119, 0.1674, 0.8598]], "relaxed_in": "r²SCAN+U+rVV10 (U = 3 eV on Cu)", "starting_structure": "a calculated one from the Alexandria database"}, "ground_state": {"method": "r²SCAN+U+rVV10", "program": "dft", "energy_above_hull_meV_per_atom": 59}, "notes_on_the_results": {"notes": ["By their coarse meshes of k-points, the list's energies can be several meV off.", "The crystal's relaxation moved far from the starting structure.", "The magnetic order is undecided, since the lowest states are too close to rank with confidence. One of them has opposed spins and no net moment, and the values are for another. The spins lie 7.5 Å or more apart and hardly couple, so they would be paramagnetic at all but the lowest temperatures.", "No state is clearly lower than this one, of those found from ten collinear starts. The list's distances and energies, per Cu, are from rougher runs with fewer k-points, on the structure relaxed from parallel spins. With the full k-points, and relaxed only where that promised a gain, the best other state lies 0.1 meV per Cu lower. That is so slight that parallel spins are shown by convention. The list leaves out further states, from +0.1 up.", "The electrons with a U may settle in several states, and this is the lowest that a search found in this cell."]}}